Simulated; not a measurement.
{"formula": "Bi2Ti4O11", "space_group": "C2/c", "property": "point defect", "of": {"defect": "Nb on Ti's site", "site": ["Ti", "8f", 0.0522, 0.2508, 0.6403]}, "method": {"name": "r²SCAN supercell at one k-point, searched from several starting structures in PBEsol, relaxed in VASP, given its energies by single points in our DFT code, corrected for its size, and set against HSE06's band edges", "program": "VASP 6.6.1 for the supercells' structures, with our DFT code for their energies, our DFT code for the band edges and the permittivity, and pydefect 0.10.1 for the correction", "known_error": "Twenty donors' levels were 0.15 eV from measured ones on average, but the seven deeper than 0.1 eV were 0.4 off and the worst 1.4; formation energies were 0.5 eV off for Schottky and Frenkel pairs, nearly all in halides, and a like calculation of neutral oxygen vacancies was 0.8 eV off. All those tests but the oxygen vacancies' had VASP's energies for the supercells, and not our DFT code's. The cells weren't relaxed again in our DFT code, which would usually change the energies only slightly."}, "notes": ["Charges from +1 to −1 were calculated, in a supercell of 102 atoms whose images lie 9.3 Å apart. There, at one mean-value k-point, away from Γ, VASP relaxed twelve defect structures with PBEsol, and then, with r²SCAN, the best at each charge that the defect held. A relaxation stops, often at its first step in the second functional, once it is predicted to gain under 4 meV more in the first or 8 meV in the second, and that gain is counted. One that runs out of steps may have up to 50 meV left. The size correction (after Kumagai and Oba) uses a static permittivity of 28 to 72 by axis. Of two sites it is on the one that is lowest at a charge of +1, by 0.11 eV in PBEsol. Its other charges were started only there, and on another site its levels may differ."], "structure": {"cell": {"a": 14.673, "b": 3.805, "c": 15, "beta": 93.01}, "sites": [["Bi", "8f", 0.1788, 0.1717, 0.3197], ["Ti", "8f", 0.0522, 0.2508, 0.6403], ["Ti", "8f", 0.1464, 0.26, 0.0171], ["O", "4e", 0, 0.7718, 0.25], ["O", "8f", 0.054, 0.2496, 0.9254], ["O", "8f", 0.0786, 0.2519, 0.1285], ["O", "8f", 0.1376, 0.2469, 0.5345], ["O", "8f", 0.1839, 0.259, 0.7228], ["O", "8f", 0.2308, 0.2335, 0.9171]], "relaxed_in": "r²SCAN", "starting_structure": "a measured one from the Crystallography Open Database"}, "values": {"host_band_gap_eV": 3.6, "stable_charges": [1, -1], "transition_levels": [{"charges": "+1/-1", "above_valence_band_eV": 3.46, "below_conduction_band_eV": 0.13}], "formation_energy_with_fermi_level_at_valence_band_top_eV": {"+1": -2.42, "-1": 4.51}, "formation_energy_with_fermi_level_in_mid_gap_eV": -0.62, "growth_for_these_energies": {"favours_the_defect": "most", "chemical_potentials_from_elements_at_0_K_eV": {"Nb": -4.66, "Ti": -5.4}, "in_equilibrium_with": ["elemental Bi", "solid TiO₂ from the Materials Project", "solid BiNbO₄ from the Materials Project"]}}, "ground_state": {"method": "r²SCAN", "program": "our DFT code", "energy_above_hull_meV_per_atom": 0, "magnetic_order": "none"}, "notes_on_the_results": {"notes": ["Aligned by the mean electrostatic potential, HSE06's valence-band top lies 0.57 eV below r²SCAN's, and its conduction-band bottom 0.48 eV above r²SCAN's, whose gap is 2.54 eV with the supercell's settings. These values leave out spin–orbit coupling, which hardly changes the ground state's gap. Unless it is said below, a deep level stays put while those edges move, so its depth changes by that edge's shift.", "The formation energies and levels are from single points in our DFT code with r²SCAN, at the same k-point, on the structures that VASP relaxed: the perfect cell's and the defect's at charges of +1, 0 and −1, and also as the trapped electron distorts it. The elements' energies are our DFT code's too, as the chemical potentials are. The structures, the spins and the orbitals that decide which states count are VASP's. So are r²SCAN's own gap and band edges above.", "The level (+1/−1) takes more than one electron at once (negative U), and there the charge 0 lies 0.13 eV higher by a hydrogen-like estimate.", "At a charge of +1, it has 6 O at 1.86 to 2.24 Å, where Ti had 6 O at 1.80 to 2.24 Å. At a charge of −1, it has 5 O at 1.85 to 2.14 Å, where Ti had 5 O at 1.80 to 2.07 Å.", "Where Nb has a partly filled d or f shell, its levels are less sure, since r²SCAN misplaces such a shell. At a charge of −1 the extra electrons spread widely from each of the search's usual starting structures that settled in PBEsol, whose conduction band lies too low. So four distorted starting structures were relaxed again at a k-point where that band lies 0.05 eV higher. The lowest structure that kept those electrons localised was relaxed in r²SCAN at the usual k-point, and kept them there too.", "O₂ is taken as no richer than at 1000 K and 1 bar, and all else is at 0 K. With the Fermi level less than 2.42 eV above the valence-band top its energy is below zero, so it would form until it had pushed the Fermi level back.", "The level (+1/−1) lies inside r²SCAN's own conduction band, and would leave the gap if it moved with that edge to HSE06's. Each charge's spin was chosen at a k-point that splits degenerate levels, and in PBEsol unless another came close there, so a higher one may be the true one. Only the nearest neighbours are listed, so longer bonds may be left out. In such a compound of Bi and Ti, HSE06's gap may be too wide as well as too narrow, and the levels' depths err with it. The edges' error also passes into the formation energies of charged states, and of those with a shallow or localised carrier.", "The remaining notes are on the crystal's structure and ground state.", "Without spin–orbit coupling, a wide gap in r²SCAN of an oxide of Bi is typically within about 10% of the measured edge of absorption."]}, "run_times": {"this_property": ["Our DFT code, r²SCAN single point (34 atoms, 24 k-points): 19 s on 4 vCPUs (AMD EPYC).", "Our DFT code, HSE06 single point with band energies (34 atoms, 24 k-points, bands at 3 k-points): 5.1 min on 16 vCPUs (AMD EPYC).", "Our DFT code, r²SCAN single point with band energies (34 atoms, 54 k-points, bands at 4 k-points): 12 s on 16 vCPUs (AMD EPYC).", "Our DFT code, r²SCAN DFPT Γ-point phonons, permittivity and Born charges with their ground state (34 atoms, 48 k-points, further k-points of its own for the field's response): 2.9 min on 16 vCPUs (AMD EPYC).", "Our DFT code, r²SCAN DFPT Γ-point phonons with their ground state (34 atoms, 150 k-points): 6.1 min on 16 vCPUs (AMD EPYC).", "pydefect, finite-size charge corrections, 21 runs: 2 to 7 s each on 4 vCPUs, summing to 70 s.", "Our DFT code, r²SCAN single point, 5 runs (102 atoms, 1 k-point): from 34 s (charged cell) to 5.7 min (spin-polarised) on 4 vCPUs (Intel Xeon), summing to 11 min.", "Our DFT code, r²SCAN single point with band energies (34 atoms, 54 k-points, bands at 13 k-points): 73 s on 4 vCPUs (Intel Xeon).", "Its runs, timed or not, include those on the perfect crystal, and any on an element, but not those behind its hull of competing phases."]}}